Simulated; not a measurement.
{"material": "amorphous Ta₀.₆Hf₀.₄O₂.₃ on monolayer MoS₂", "family": "amorphous insulators on monolayer channels", "design": {"channel": "MoS2", "host": "Ta", "guest": "Hf", "share": 0.4, "nitrogen": 0}, "what": "one periodic stack of amorphous Ta₀.₆Hf₀.₄O₂.₃ and monolayer MoS₂, with two interfaces", "formula": "Hf13Mo12Ta20H8O80S24", "method": "A stack is periodic, with one perfect trigonal prismatic sheet of 12 formula units between the two faces of a film of the insulator. The film was melted and quenched alone by the learned potential PET-MAD, with every mass set to 25 u, and four hydrogens on each face, which extra anions balance (two H₂O in an oxide). Restraints kept it within 21 Å, the anions apart, and each hydrogen on an anion near its face. That potential, with D3's dispersion, laid the sheet on the film and set the stack's height. Then r²SCAN+rVV10 relaxed its atoms for up to about eight steps at Γ, and r²SCAN at one other k-point lined up the sheet and the film's middle by the potentials at their atoms. The insulator's edges are medians over 6 cells of the glass alone, which PET-MAD quenched and r²SCAN relaxed. They are from PBE0 with 1/ε∞ of exact exchange, in one snapshot of PET-MAD's zero-point and 300 K vibrations. The sheet is cut from the 2H crystal, as r²SCAN+rVV10 relaxes that. Its edges are the free sheet's in HSE06, each moved as spin–orbit coupling moves r²SCAN's. The code is our DFT code, but for the crystal, the spin–orbit shifts and the glass's ε∞, which are VASP's.", "check_against_measurements": {"summary": "This method failed its check, against 20 barriers for holes by photoemission on MoS₂ and WS₂ of one or more layers. A change of insulator was 1.31 eV off (root mean square), where 0.5 was allowed and predicting no change gives 1.28. The values were 1.0 eV off, and the worst, one each of TiO₂ and ZnO, 2.5 eV. Three changes of channel on silica were 0.95 eV off, against 0.57. Six conduction edges by internal photoemission were from 0.4 eV too low to 1.4 eV too high. These figures are from before hydrogen was tethered to the anions in the melt. The channel's gap, which the barrier for electrons subtracts, is unchecked, as are the density, the permittivity and the bonds.", "properties": {}}, "caveats": ["The barriers rest on the dipoles of the film's faces, which the potential and the assumed amount of hydrogen set, and the standard errors leave that out. The potential feels no long-range field, and nothing keeps a film unpolarised. So a stack's barriers are for the film's middle, between faces whose own can differ by 2 eV. An insulator that is grown on a sheet may meet it quite differently, and its screening of the sheet's gap isn't included.", "A stack has a gap if r²SCAN gives it over 0.3 eV at its one k-point. The others are averaged in, and the mean is unsound if they are the majority.", "By our own rule, a cell is partly crystallised if its cations' strongest Bragg peak is over half a perfect crystal's. Glassy ones have 0.15 to 0.4 of it, and some lie between.", "The hybrid's gaps of these glasses can miss those of real films by about 2 eV either way. Silica's is 9.9 eV against a measured 8.9 (Afanas'ev and Stesmans, 2000).", "The quick quench leaves defects in some films, such as molecules of water, or silicon with under four anions."], "this_stack": {"electron_barrier_ev": 2.088, "hole_barrier_ev": 1.454, "r2scan_gap_at_one_k_point_ev": 2.137}, "mean_of_all_stacks": {"electron_barrier_ev": 1.571, "hole_barrier_ev": 1.972, "percent_with_a_gap": 100.0}, "partly_crystallised": false, "strongest_bragg_peak_of_the_cations": 0.216, "closest_pair_across_without_hydrogen": {"atoms": "S–O", "angstrom": 2.98}, "hydrogens_on_no_anion": 0, "oxygens_with_two_or_more_hydrogens": 1, "quench_ps": 13.8, "structure_from_learned_potential": {"lattice_angstrom": [[11.0, 0.0, 0.0], [-5.5, 9.526, 0.0], [0.0, 0.0, 27.076]], "sites_fractional": [["Mo", 0.1588, 0.6466, 0.0591], ["S", 0.8256, 0.3136, 0.0015], ["S", 0.8266, 0.3134, 0.1163], ["Mo", 0.3262, 0.9807, 0.0589], ["S", 0.9923, 0.6473, 0.002], ["S", 0.9928, 0.6462, 0.117], ["Mo", 0.1595, 0.1468, 0.0591], ["S", 0.8267, 0.8118, 0.0031], ["S", 0.8264, 0.8135, 0.1175], ["Mo", 0.3269, 0.4794, 0.0587], ["S", 0.9925, 0.1452, 0.0017], ["S", 0.9933, 0.1474, 0.1164], ["Mo", 0.4928, 0.8135, 0.0593], ["S", 0.1594, 0.4798, 0.0014], ["S", 0.1583, 0.4776, 0.1149], ["Mo", 0.4931, 0.3135, 0.0593], ["S", 0.1583, 0.9793, 0.002], ["S", 0.1601, 0.9811, 0.1167], ["Mo", 0.6599, 0.6464, 0.06], ["S", 0.3266, 0.3124, 0.0015], ["S", 0.3263, 0.3137, 0.1164], ["Mo", 0.8266, 0.9795, 0.0596], ["S", 0.4946, 0.6476, 0.002], ["S", 0.4919, 0.6466, 0.1166], ["Mo", 0.6594, 0.1469, 0.0591], ["S", 0.3257, 0.8132, 0.0019], ["S", 0.3262, 0.8147, 0.1162], ["Mo", 0.8262, 0.4802, 0.0593], ["S", 0.493, 0.1475, 0.0016], ["S", 0.4929, 0.1471, 0.1166], ["Mo", 0.9927, 0.8128, 0.06], ["S", 0.6599, 0.4806, 0.0022], ["S", 0.6596, 0.4795, 0.1169], ["Mo", 0.9916, 0.3116, 0.0585], ["S", 0.66, 0.98, 0.0021], ["S", 0.6594, 0.9806, 0.1167], ["O", 0.5541, 0.5388, 0.2991], ["Hf", 0.7869, 0.166, 0.7523], ["Ta", 0.7947, 0.8373, 0.4747], ["O", 0.4269, 0.826, 0.7064], ["O", 0.0956, 0.7882, 0.2714], ["O", 0.9849, 0.3193, 0.7844], ["O", 0.4266, 0.7839, 0.8122], ["O", 0.9756, 0.8976, 0.7247], ["O", 0.4278, 0.8609, 0.3836], ["O", 0.5854, 0.6981, 0.7487], ["O", 0.5693, 0.4605, 0.5056], ["Hf", 0.6755, 0.2706, 0.3965], ["O", 0.6975, 0.7247, 0.3617], ["Ta", 0.1456, 0.3192, 0.4145], ["O", 0.3365, 0.4993, 0.4049], ["O", 0.2306, 0.7147, 0.5617], ["O", 0.6644, 0.791, 0.246], ["Hf", 0.573, 0.7429, 0.3107], ["Ta", 0.4824, 0.5179, 0.4566], ["O", 0.3438, 0.49, 0.5011], ["O", 0.0107, 0.1808, 0.3738], ["O", 0.4175, 0.1552, 0.831], ["O", 0.7612, 0.1813, 0.5665], ["Hf", 0.5924, 0.9587, 0.6592], ["O", 0.0373, 0.1547, 0.5819], ["Ta", 0.6728, 0.5454, 0.3475], ["O", 0.5393, 0.7812, 0.6208], ["O", 0.4917, 0.9786, 0.5257], ["O", 0.809, 0.9357, 0.9057], ["O", 0.5267, 0.1627, 0.3467], ["O", 0.0889, 0.4056, 0.5819], ["O", 0.983, 0.9628, 0.4993], ["O", 0.8053, 0.8036, 0.8081], ["O", 0.6432, 0.0884, 0.8022], ["O", 0.8923, 0.6499, 0.3454], ["O", 0.5982, 0.3646, 0.6487], ["O", 0.5878, 0.707, 0.4553], ["O", 0.7593, 0.7683, 0.6742], ["O", 0.7405, 0.1805, 0.6735], ["Ta", 0.0491, 0.5647, 0.5769], ["O", 0.6413, 0.2686, 0.4727], ["O", 0.0274, 0.5046, 0.2896], ["O", 0.8424, 0.2753, 0.3571], ["O", 0.9549, 0.9249, 0.3074], ["O", 0.0918, 0.4638, 0.3889], ["O", 0.7253, 0.8493, 0.5359], ["O", 0.2356, 0.9886, 0.3438], ["O", 0.6886, 0.956, 0.327], ["O", 0.4627, 0.9633, 0.9011], ["Hf", 0.9185, 0.9826, 0.8439], ["O", 0.8455, 0.4614, 0.4205], ["O", 0.11, 0.0183, 0.842], ["O", 0.963, 0.1949, 0.8704], ["Hf", 0.2809, 0.6564, 0.3939], ["Ta", 0.0873, 0.0141, 0.5659], ["O", 0.6786, 0.0975, 0.417], ["O", 0.5743, 0.4451, 0.4052], ["O", 0.9844, 0.6685, 0.6078], ["Hf", 0.7818, 0.4914, 0.4878], ["O", 0.0207, 0.2471, 0.6879], ["O", 0.2673, 0.9139, 0.7932], ["Ta", 0.3984, 0.9763, 0.3416], ["O", 0.89, 0.0526, 0.7782], ["Ta", 0.5503, 0.4077, 0.5838], ["Hf", 0.1761, 0.039, 0.4574], ["O", 0.1387, 0.7019, 0.3569], ["Ta", 0.803, 0.0801, 0.3754], ["O", 0.4604, 0.0248, 0.6392], ["Ta", 0.3038, 0.8555, 0.5076], ["O", 0.2041, 0.2291, 0.7724], ["Ta", 0.3012, 0.0113, 0.668], ["O", 0.7187, 0.395, 0.5562], ["O", 0.3818, 0.8945, 0.2809], ["O", 0.3575, 0.655, 0.3192], ["O", 0.8194, 0.6822, 0.4702], ["O", 0.1615, 0.8329, 0.6798], ["O", 0.2735, 0.713, 0.4631], ["O", 0.2128, 0.0651, 0.6213], ["Hf", 0.9097, 0.219, 0.6196], ["O", 0.2215, 0.1682, 0.5203], ["Ta", 0.4227, 0.703, 0.7525], ["O", 0.6986, 0.964, 0.7214], ["Ta", 0.9473, 0.4912, 0.3506], ["Ta", 0.1241, 0.3242, 0.7449], ["O", 0.7376, 0.4122, 0.3325], ["O", 0.4708, 0.2023, 0.5657], ["O", 0.0333, 0.8981, 0.4079], ["Hf", 0.2022, 0.3366, 0.5439], ["O", 0.2496, 0.2238, 0.4225], ["Ta", 0.7657, 0.3907, 0.679], ["O", 0.2654, 0.5157, 0.7406], ["Ta", 0.7939, 0.86, 0.7431], ["Hf", 0.9515, 0.7658, 0.6664], ["O", 0.9693, 0.5381, 0.5156], ["Ta", 0.0417, 0.8443, 0.3435], ["Ta", 0.2581, 0.0783, 0.7947], ["O", 0.8522, 0.5788, 0.6965], ["O", 0.757, 0.3343, 0.7437], ["O", 0.3162, 0.98, 0.4526], ["O", 0.9314, 0.87, 0.6012], ["Ta", 0.7114, 0.7984, 0.6056], ["O", 0.3701, 0.3831, 0.5884], ["O", 0.9154, 0.4141, 0.6347], ["O", 0.814, 0.9603, 0.4236], ["O", 0.7815, 0.0001, 0.6255], ["Hf", 0.2171, 0.6859, 0.2764], ["O", 0.0788, 0.2963, 0.477], ["O", 0.1692, 0.9101, 0.5301], ["O", 0.2578, 0.6431, 0.2122], ["O", 0.6616, 0.6068, 0.5919], ["O", 0.3333, 0.1155, 0.7247], ["Hf", 0.4541, 0.981, 0.8299], ["Ta", 0.6105, 0.1816, 0.5359], ["H", 0.1174, 0.8567, 0.2458], ["H", 0.6488, 0.7186, 0.2227], ["H", 0.8824, 0.8945, 0.2825], ["H", 0.2178, 0.5663, 0.1892], ["H", 0.97, 0.2597, 0.8438], ["H", 0.8984, 0.19, 0.8955], ["H", 0.7356, 0.8439, 0.9148], ["H", 0.4772, 0.8935, 0.9169]]}, "structure_after_r2scan": {"lattice_angstrom": [[11.0, 0.0, 0.0], [-5.5, 9.526, 0.0], [0.0, 0.0, 27.076]], "sites_fractional": [["Mo", 0.1282, 0.6158, 0.0614], ["S", 0.7944, 0.2815, 0.0038], ["S", 0.7943, 0.281, 0.1193], ["Mo", 0.2949, 0.9493, 0.0611], ["S", 0.9611, 0.6151, 0.0041], ["S", 0.9622, 0.6149, 0.1196], ["Mo", 0.1276, 0.1151, 0.0617], ["S", 0.7941, 0.78, 0.005], ["S", 0.7951, 0.7817, 0.1199], ["Mo", 0.2947, 0.4482, 0.0617], ["S", 0.9607, 0.1143, 0.004], ["S", 0.9609, 0.1147, 0.1195], ["Mo", 0.461, 0.782, 0.0617], ["S", 0.1279, 0.448, 0.0039], ["S", 0.1267, 0.4476, 0.1185], ["Mo", 0.4613, 0.2818, 0.062], ["S", 0.1271, 0.9483, 0.0039], ["S", 0.1286, 0.9488, 0.1193], ["Mo", 0.6277, 0.6145, 0.0624], ["S", 0.2948, 0.2816, 0.0041], ["S", 0.2942, 0.2816, 0.1195], ["Mo", 0.7945, 0.948, 0.0619], ["S", 0.4619, 0.6151, 0.0043], ["S", 0.4604, 0.6154, 0.1196], ["Mo", 0.6275, 0.115, 0.0615], ["S", 0.2947, 0.7822, 0.0036], ["S", 0.2947, 0.7839, 0.1187], ["Mo", 0.795, 0.4484, 0.0619], ["S", 0.4616, 0.1167, 0.0039], ["S", 0.4611, 0.1146, 0.1193], ["Mo", 0.9616, 0.7813, 0.062], ["S", 0.6281, 0.4486, 0.0045], ["S", 0.6283, 0.448, 0.1199], ["Mo", 0.9606, 0.2807, 0.0615], ["S", 0.6281, 0.9482, 0.0041], ["S", 0.6275, 0.9484, 0.1194], ["O", 0.5584, 0.5422, 0.2998], ["Hf", 0.7965, 0.1818, 0.7511], ["Ta", 0.8041, 0.8472, 0.4758], ["O", 0.4294, 0.8783, 0.7049], ["O", 0.1078, 0.7944, 0.2714], ["O", 0.9977, 0.328, 0.7849], ["O", 0.4352, 0.8065, 0.8079], ["O", 0.9854, 0.92, 0.7216], ["O", 0.4352, 0.8688, 0.3827], ["O", 0.5836, 0.7237, 0.7418], ["O", 0.5769, 0.4663, 0.5057], ["Hf", 0.6875, 0.2761, 0.3959], ["O", 0.708, 0.7327, 0.3597], ["Ta", 0.1546, 0.3271, 0.4156], ["O", 0.3451, 0.5081, 0.4058], ["O", 0.2426, 0.7248, 0.5611], ["O", 0.6738, 0.7949, 0.2455], ["Hf", 0.5807, 0.748, 0.3094], ["Ta", 0.4901, 0.5235, 0.4563], ["O", 0.354, 0.4994, 0.5021], ["O", 0.0214, 0.1869, 0.3751], ["O", 0.4215, 0.1728, 0.8259], ["O", 0.7701, 0.192, 0.5676], ["Hf", 0.6082, 0.9847, 0.6546], ["O", 0.0594, 0.1665, 0.5874], ["Ta", 0.6825, 0.5523, 0.3467], ["O", 0.5467, 0.7956, 0.6238], ["O", 0.5042, 0.9885, 0.5252], ["O", 0.8159, 0.9295, 0.9047], ["O", 0.5434, 0.1722, 0.3446], ["O", 0.0954, 0.4132, 0.5792], ["O", 0.9917, 0.9732, 0.5013], ["O", 0.8082, 0.8094, 0.8028], ["O", 0.6474, 0.1072, 0.7992], ["O", 0.9021, 0.6566, 0.3447], ["O", 0.6115, 0.3782, 0.6481], ["O", 0.5989, 0.7121, 0.4542], ["O", 0.7699, 0.7829, 0.672], ["O", 0.753, 0.2005, 0.6713], ["Ta", 0.0597, 0.5769, 0.5751], ["O", 0.6506, 0.2748, 0.4722], ["O", 0.0371, 0.5101, 0.2894], ["O", 0.8531, 0.2812, 0.3561], ["O", 0.9708, 0.9317, 0.3098], ["O", 0.1007, 0.4712, 0.3899], ["O", 0.7257, 0.8612, 0.5347], ["O", 0.2526, 0.9924, 0.3439], ["O", 0.6933, 0.962, 0.3267], ["O", 0.4639, 0.9783, 0.8998], ["Hf", 0.9193, 0.9834, 0.8422], ["O", 0.8544, 0.4689, 0.4201], ["O", 0.113, 0.0277, 0.8374], ["O", 0.9671, 0.1959, 0.8685], ["Hf", 0.2892, 0.6635, 0.3935], ["Ta", 0.1, 0.0199, 0.5679], ["O", 0.692, 0.1042, 0.417], ["O", 0.5874, 0.4565, 0.4057], ["O", 0.9998, 0.6868, 0.6048], ["Hf", 0.79, 0.4995, 0.4869], ["O", 0.0283, 0.2673, 0.688], ["O", 0.2717, 0.9251, 0.7928], ["Ta", 0.4167, 0.985, 0.338], ["O", 0.8882, 0.0602, 0.7782], ["Ta", 0.5597, 0.417, 0.5838], ["Hf", 0.1865, 0.0483, 0.4589], ["O", 0.1446, 0.7067, 0.357], ["Ta", 0.8136, 0.0851, 0.3745], ["O", 0.4667, 0.0334, 0.6305], ["Ta", 0.3166, 0.8676, 0.5064], ["O", 0.2155, 0.245, 0.7665], ["Ta", 0.3109, 0.9791, 0.6727], ["O", 0.7294, 0.4052, 0.5558], ["O", 0.3947, 0.897, 0.278], ["O", 0.3637, 0.6589, 0.3196], ["O", 0.8308, 0.693, 0.4736], ["O", 0.1575, 0.8071, 0.6867], ["O", 0.2823, 0.7242, 0.4621], ["O", 0.1969, 0.0161, 0.6266], ["Hf", 0.9242, 0.2338, 0.6188], ["O", 0.2314, 0.1744, 0.523], ["Ta", 0.4258, 0.7361, 0.7465], ["O", 0.7038, 0.9818, 0.7186], ["Ta", 0.9575, 0.498, 0.3502], ["Ta", 0.139, 0.3486, 0.7433], ["O", 0.7485, 0.4198, 0.3323], ["O", 0.4785, 0.2149, 0.5639], ["O", 0.0486, 0.9044, 0.4091], ["Hf", 0.2142, 0.345, 0.5443], ["O", 0.264, 0.2368, 0.4255], ["Ta", 0.7835, 0.4127, 0.6773], ["O", 0.2718, 0.5455, 0.7386], ["Ta", 0.8, 0.8757, 0.7396], ["Hf", 0.9711, 0.7905, 0.663], ["O", 0.9798, 0.5488, 0.5138], ["Ta", 0.0578, 0.8489, 0.345], ["Ta", 0.2608, 0.0895, 0.7902], ["O", 0.8612, 0.6012, 0.6919], ["O", 0.7825, 0.3592, 0.7419], ["O", 0.3318, 0.9963, 0.4534], ["O", 0.9301, 0.8767, 0.5968], ["Ta", 0.7158, 0.8085, 0.6045], ["O", 0.3793, 0.3919, 0.5899], ["O", 0.9323, 0.4338, 0.6332], ["O", 0.8242, 0.9631, 0.4221], ["O", 0.7947, 0.0147, 0.6239], ["Hf", 0.2261, 0.6885, 0.2749], ["O", 0.0869, 0.3012, 0.478], ["O", 0.1775, 0.9171, 0.5283], ["O", 0.2646, 0.6318, 0.2128], ["O", 0.6663, 0.6182, 0.5905], ["O", 0.3367, 0.1088, 0.7201], ["Hf", 0.4599, 0.0006, 0.829], ["Ta", 0.6193, 0.1913, 0.5359], ["H", 0.1325, 0.8677, 0.2473], ["H", 0.665, 0.7292, 0.2204], ["H", 0.9063, 0.9011, 0.2822], ["H", 0.2312, 0.5449, 0.1953], ["H", 0.9806, 0.2628, 0.8414], ["H", 0.9065, 0.1989, 0.8939], ["H", 0.7397, 0.8415, 0.9161], ["H", 0.4941, 0.9257, 0.9207]]}, "definitions": "The barrier for holes is the channel's valence edge less the insulator's, and that for electrons is the insulator's conduction edge less the channel's. By our own rule, the glass's valence edge passes over one filled level for every 20 anions, which in oxides usually puts it 0.2 to 0.7 eV under the highest, and with nitrogen can put it further. Its conduction edge passes over up to as many empty levels that are spread over fewer than ten atoms.", "run_times": ["r²SCAN and HSE06 on the channel in our DFT code, 2 runs (3 to 12 atoms): 8 to 30 s each on 16 vCPUs (AMD EPYC, Intel Xeon).", "melt, quench and vibrations of the glass with PET-MAD, 6 runs (99 atoms): 2,014 to 2,420 s each on 4 vCPUs (AMD EPYC).", "r²SCAN relaxation of the glass in our DFT code, 6 runs (99 atoms): 110 to 450 s each on 16 vCPUs (AMD EPYC, Intel Xeon).", "levels of the glass in our DFT code, once with HSE06 and twice with dielectric-dependent PBE0, 6 runs (99 atoms): 310 to 580 s each on 16 vCPUs (AMD EPYC, Intel Xeon).", "melt and quench of the film with PET-MAD, 16 runs (121 atoms): 1,759 to 2,041 s each on 4 vCPUs (AMD EPYC).", "relaxation of the sheet on the film with PET-MAD and D3, 16 runs (157 atoms): 407 to 778 s each on 4 vCPUs (AMD EPYC, Intel Xeon).", "r²SCAN+rVV10 relaxation of the stack in our DFT code, 16 runs (157 atoms): 81 to 252 s each on 16 vCPUs (AMD EPYC, Intel Xeon)."]}